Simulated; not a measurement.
{"material": "amorphous SiO₂/largely crystalline HfO₂ with an oxide layer of Ra, at 3.6×10¹⁴ cations/cm²", "family": "thinner and thicker dipole layers between amorphous silica and largely crystalline hafnia", "design": {"dopant": "Ra", "codopant": null, "share": 50, "cations": 4}, "added_cations_1e14_per_cm2": {"Ra": 3.63}, "method": "Learned potentials made this structure. NEP89 quenched the two films, and PET-MAD relaxed them, and then, with every mass set to 25 u, melted the middle of the stack at 5000 K, held it at 3200 K for 4.5 ps, cooled it to 1400 K in 9 ps and then to 100 K, and relaxed it. r²SCAN at 500 eV (PAW, Γ point, dipole correction) then relaxed it for up to 12 steps, towards 0.12 eV/Å. Atoms tagged 0 stayed where the potentials put them, and those tagged 2 moved as one body. The undoped stacks' and crystalline oxides' values were calculated beforehand in the DFT code, with the same PAW files. A threshold shift is the vacuum step of a blank, which is the same stack with a layer of HfO₂, less this stack's. The blank's layer has as many cations as this one. What HSE06 adds to the blank is taken from a blank with eight. No cell was tested for whether bonds still join the silica to the hafnia.", "check_against_measurements": "At this dose the method failed its check. With La, Al and Y, mean shifts from the blank were 0.165 V off, where predicting no shift gives 0.166, though the three came out in the measured order. From the stack with no layer, which wasn't the check's zero, they were 0.05 V off. The measured values were interpolated or scaled from other doses, and the other elements and quantities are unchecked at this one. No measured shift was compared for Ra.", "limits": "There is no silicon channel, gate metal or fixed charge, and the layer was put at the interface by hand. The potentials have no explicit long-range electrostatics. PET-MAD's energies favour large dipoles more than r²SCAN's do, so it probably exaggerates differences between layers. The slab's free faces can set its gap. The melt's height is fixed by an assumed volume for each oxide, which the added thickness mostly repeats.", "note": "This is one small glass. Its step scatters from glass to glass by 0.6 to 1.2 V, depending on the layer, so only the mean of many is a prediction. A state's shares are as the DFT code divides it among the atoms, and another division would give other shares.", "zero_of_the_shifts": "The blank only adds HfO₂ to HfO₂, which should shift nothing, yet its vacuum step lies 0.21 ± 0.05 V from that of the stack with no layer, for an unknown cause. So the zero of these shifts is unsure by about that much, and those from the blank were mostly more negative than the measured ones.", "threshold_shift_of_all_cells_V": {"mean": -0.875, "standard_error": 0.082, "cells": 128, "mean_from_the_stack_with_no_layer": -0.662}, "r2SCAN": {"vacuum_step_hafnia_less_silica_eV": 0.541, "slab_gap_eV": 3.482, "highest_filled_state_shares": {"O": 0.94, "Si": 0.0, "Hf": 0.05, "Ra": 0.01}, "lowest_empty_state_shares": {"O": 0.7, "Si": 0.23, "Hf": 0.02, "Ra": 0.04}, "threshold_shift_V": -1.938, "largest_force_left_eV_per_angstrom": 0.291, "dopants": {"Ra": {"effective_coordination_number": 6.51, "oxygen_bond_angstrom": 2.836, "share_of_its_oxygens_on_Si": 0.46, "share_of_its_oxygens_on_Hf": 0.62}}, "Si_O_Si_bridges": 46, "oxygens_on_one_Si": 4, "O_O_bonds": 0}, "structure_from_the_learned_potentials": {"cell_angstrom": [10.5, 10.5, 28.0], "elements": "O Si Si Si O O O Si O O O Si Si O Si O Si Si Si O Si O O Si O O O Si Si O O O O O Si O O Si O O Si O O O O Si O O Si O O O O Si O Si O O O Si Si O O Si O O O O O O O O O O O O O O O Hf O O O Hf O O O Hf O O Hf O Hf O O O O Hf O O O Hf O O Hf O O Hf Hf Hf O O O Hf O Hf O O O O O Hf Hf Hf Hf O O O Hf Hf O O Hf O O O Hf Hf Hf O Hf O O O O O Ra Ra Ra Ra O O", "tags": "00111100000110111001000110100110001110100111110011010100111110001101111012212111111212121221211121122221122121122121221212122111122212221121222111111111", "positions_angstrom": [[3.377, 3.662, 5.8], [4.443, 4.417, 6.784], [7.15, 6.547, 8.951], [3.995, 0.566, 12.184], [7.543, 6.994, 12.146], [1.46, 6.638, 12.16], [4.053, 10.207, 8.249], [3.452, 9.07, 7.246], [10.32, 10.194, 5.614], [0.429, 7.787, 6.897], [9.6, 4.135, 7.112], [2.227, 9.364, 13.83], [4.766, 0.345, 9.548], [0.727, 4.237, 5.157], [4.553, 4.578, 12.562], [4.339, 1.888, 9.672], [0.868, 7.955, 11.42], [1.226, 7.245, 8.246], [0.24, 4.218, 8.23], [1.501, 10.037, 15.11], [5.361, 7.169, 6.729], [0.87, 9.965, 8.069], [9.397, 2.346, 5.123], [8.295, 8.135, 11.201], [0.813, 1.135, 9.952], [4.699, 8.564, 6.342], [8.303, 1.887, 10.892], [9.644, 3.925, 5.525], [10.428, 0.563, 8.744], [1.451, 9.206, 12.355], [9.046, 10.465, 9.345], [4.219, 6.012, 6.662], [7.773, 5.666, 7.756], [6.551, 6.678, 5.737], [1.492, 2.146, 11.001], [4.432, 4.222, 10.982], [9.972, 3.712, 9.583], [0.819, 9.331, 6.569], [4.072, 3.543, 13.65], [2.749, 7.837, 8.084], [1.814, 3.294, 6.003], [8.159, 7.619, 9.664], [2.566, 1.472, 12.016], [3.622, 10.154, 13.514], [6.188, 4.845, 12.73], [2.406, 6.38, 13.49], [6.019, 4.172, 6.392], [0.948, 5.666, 8.342], [7.822, 0.397, 10.32], [6.404, 0.362, 9.538], [9.992, 1.498, 7.491], [9.787, 8.068, 11.775], [1.41, 1.772, 5.593], [3.796, 3.388, 9.76], [2.364, 9.515, 6.118], [7.235, 5.285, 6.247], [2.654, 7.84, 14.223], [2.214, 3.332, 10.175], [0.923, 7.815, 9.806], [9.344, 3.173, 10.988], [7.283, 5.416, 11.69], [4.112, 3.984, 8.309], [5.928, 7.349, 8.257], [10.37, 1.303, 5.909], [6.749, 5.529, 10.161], [0.196, 2.744, 11.855], [1.483, 3.366, 7.601], [7.737, 9.652, 11.412], [4.107, 10.113, 10.848], [8.556, 4.392, 11.727], [3.892, 6.043, 12.886], [8.346, 4.826, 5.13], [5.381, 1.233, 12.452], [3.371, 5.204, 21.059], [10.37, 10.453, 21.056], [0.105, 1.114, 17.117], [6.87, 7.731, 20.869], [3.367, 3.991, 17.085], [1.627, 3.801, 19.03], [3.383, 7.904, 18.698], [6.262, 6.808, 16.98], [1.638, 9.021, 18.626], [3.404, 1.262, 17.175], [10.371, 3.73, 22.445], [0.169, 6.536, 17.152], [8.619, 2.436, 22.816], [8.659, 2.347, 15.88], [1.62, 1.066, 21.339], [5.062, 1.312, 19.265], [5.12, 7.688, 22.824], [3.371, 3.728, 22.442], [6.938, 9.419, 17.549], [5.122, 1.066, 21.339], [8.562, 6.953, 19.147], [3.372, 6.492, 17.237], [6.581, 1.351, 17.151], [3.369, 2.477, 20.856], [8.524, 0.314, 16.823], [5.061, 9.012, 19.193], [1.624, 4.876, 22.876], [3.37, 10.45, 21.053], [8.62, 6.322, 21.356], [1.62, 2.436, 22.81], [5.132, 3.781, 18.997], [1.694, 5.246, 17.594], [8.621, 10.133, 22.873], [10.371, 5.206, 21.063], [6.742, 7.775, 18.703], [10.37, 8.986, 22.452], [1.787, 10.486, 17.273], [1.707, 5.401, 14.513], [5.12, 2.435, 22.811], [10.363, 2.481, 20.858], [8.752, 4.223, 16.485], [5.121, 4.875, 22.874], [10.38, 7.785, 18.678], [10.362, 7.733, 20.87], [8.618, 7.69, 22.831], [9.684, 9.153, 17.427], [6.869, 2.479, 20.856], [5.105, 6.47, 19.221], [8.62, 1.069, 21.342], [6.933, 2.709, 18.686], [5.123, 6.318, 21.352], [6.872, 3.728, 22.444], [3.692, 9.246, 17.037], [1.683, 1.242, 19.13], [8.577, 5.488, 15.064], [5.15, 10.474, 17.808], [3.371, 8.984, 22.448], [6.872, 5.204, 21.061], [1.622, 10.131, 22.87], [10.425, 2.526, 18.656], [5.119, 10.131, 22.871], [1.618, 7.69, 22.823], [8.622, 4.877, 22.877], [5.055, 5.216, 17.565], [3.35, 2.656, 18.741], [6.871, 8.984, 22.45], [1.666, 6.543, 19.231], [1.621, 6.319, 21.353], [6.871, 10.451, 21.056], [3.368, 7.729, 20.868], [8.713, 3.774, 18.581], [6.674, 4.063, 16.977], [0.285, 3.848, 16.904], [9.811, 7.668, 14.98], [5.862, 8.251, 14.825], [6.395, 2.346, 14.472], [1.738, 2.849, 14.734], [8.019, 9.932, 15.157], [8.611, 1.284, 19.06]]}, "structure_after_r2SCAN": {"cell_angstrom": [10.5, 10.5, 28.0], "elements": "O Si Si Si O O O Si O O O Si Si O Si O Si Si Si O Si O O Si O O O Si Si O O O O O Si O O Si O O Si O O O O Si O O Si O O O O Si O Si O O O Si Si O O Si O O O O O O O O O O O O O O O Hf O O O Hf O O O Hf O O Hf O Hf O O O O Hf O O O Hf O O Hf O O Hf Hf Hf O O O Hf O Hf O O O O O Hf Hf Hf Hf O O O Hf Hf O O Hf O O O Hf Hf Hf O Hf O O O O O Ra Ra Ra Ra O O", "tags": "00111100000110111001000110100110001110100111110011010100111110001101111012212111111212121221211121122221122121122121221212122111122212221121222111111111", "positions_angstrom": [[3.377, 3.662, 5.8], [4.443, 4.417, 6.784], [7.166, 6.568, 8.944], [4.008, 0.551, 12.112], [7.658, 7.084, 12.099], [1.154, 6.626, 12.234], [4.053, 10.207, 8.249], [3.452, 9.07, 7.246], [10.32, 10.194, 5.614], [0.429, 7.787, 6.897], [9.6, 4.135, 7.112], [2.232, 9.318, 13.648], [4.774, 0.364, 9.525], [0.727, 4.237, 5.157], [4.526, 4.592, 12.526], [4.23, 1.862, 9.626], [0.835, 7.959, 11.365], [1.226, 7.245, 8.246], [0.24, 4.218, 8.23], [1.326, 10.04, 14.741], [5.361, 7.169, 6.729], [0.87, 9.965, 8.069], [9.397, 2.346, 5.123], [8.3, 8.236, 11.1], [0.83, 1.178, 9.899], [4.699, 8.564, 6.342], [8.294, 1.924, 10.854], [9.644, 3.925, 5.525], [10.428, 0.563, 8.744], [1.615, 9.172, 12.113], [9.038, 10.491, 9.334], [4.219, 6.012, 6.662], [7.773, 5.666, 7.756], [6.551, 6.678, 5.737], [1.489, 2.168, 10.971], [4.513, 4.182, 10.945], [9.954, 3.737, 9.566], [0.819, 9.331, 6.569], [4.179, 3.525, 13.619], [2.749, 7.837, 8.084], [1.814, 3.294, 6.003], [8.189, 7.668, 9.581], [2.556, 1.429, 11.937], [3.653, 10.11, 13.422], [6.107, 5.082, 12.698], [2.232, 6.322, 13.479], [6.019, 4.172, 6.392], [0.948, 5.666, 8.342], [7.786, 0.46, 10.265], [6.403, 0.48, 9.424], [9.992, 1.498, 7.491], [9.792, 8.361, 11.642], [1.41, 1.772, 5.593], [3.796, 3.389, 9.762], [2.364, 9.515, 6.118], [7.235, 5.285, 6.247], [2.578, 7.803, 14.102], [2.212, 3.392, 10.196], [0.895, 7.765, 9.77], [9.331, 3.207, 10.973], [7.299, 5.504, 11.719], [4.112, 3.984, 8.309], [5.928, 7.349, 8.257], [10.37, 1.303, 5.909], [6.777, 5.604, 10.176], [0.186, 2.754, 11.817], [1.483, 3.366, 7.601], [7.612, 9.69, 11.298], [4.171, 10.063, 10.8], [8.516, 4.407, 11.7], [3.624, 5.933, 12.726], [8.346, 4.826, 5.13], [5.36, 1.298, 12.29], [3.131, 5.062, 20.543], [10.129, 10.311, 20.54], [-0.116, 0.869, 16.674], [6.629, 7.589, 20.353], [3.19, 3.894, 16.61], [1.421, 3.683, 18.498], [3.15, 7.783, 18.201], [6.038, 6.753, 16.475], [1.361, 8.839, 18.16], [3.169, 1.185, 16.693], [10.13, 3.588, 21.928], [-0.319, 6.16, 16.732], [8.378, 2.294, 22.3], [8.47, 2.367, 16.115], [1.38, 0.924, 20.822], [4.803, 1.183, 18.774], [4.879, 7.546, 22.308], [3.131, 3.586, 21.925], [6.703, 9.341, 17.037], [4.882, 0.924, 20.822], [8.284, 6.786, 18.666], [3.156, 6.395, 16.754], [6.277, 1.276, 16.623], [3.128, 2.335, 20.339], [8.32, 0.214, 16.467], [4.836, 8.902, 18.675], [1.384, 4.734, 22.359], [3.13, 10.308, 20.537], [8.38, 6.18, 20.84], [1.379, 2.294, 22.293], [4.95, 3.658, 18.479], [1.496, 5.117, 17.023], [8.38, 9.991, 22.356], [10.131, 5.064, 20.547], [6.498, 7.688, 18.197], [10.129, 8.844, 21.935], [1.59, 10.369, 16.915], [1.585, 5.386, 14.574], [4.88, 2.293, 22.294], [10.122, 2.339, 20.341], [8.713, 4.44, 16.272], [4.88, 4.733, 22.358], [10.11, 7.563, 18.213], [10.121, 7.591, 20.354], [8.377, 7.548, 22.315], [9.384, 8.91, 16.982], [6.629, 2.337, 20.34], [4.889, 6.358, 18.711], [8.379, 0.927, 20.825], [6.814, 2.652, 18.123], [4.882, 6.176, 20.836], [6.631, 3.586, 21.928], [3.414, 9.163, 16.597], [1.467, 1.119, 18.648], [8.43, 5.24, 14.546], [4.908, 10.402, 17.315], [3.13, 8.842, 21.932], [6.632, 5.062, 20.545], [1.381, 9.989, 22.353], [10.173, 2.404, 18.11], [4.879, 9.989, 22.354], [1.377, 7.548, 22.307], [8.382, 4.735, 22.36], [4.862, 5.117, 17.072], [3.16, 2.574, 18.259], [6.63, 8.842, 21.934], [1.404, 6.389, 18.678], [1.38, 6.177, 20.836], [6.631, 10.309, 20.54], [3.128, 7.587, 20.351], [8.576, 3.75, 18.336], [6.585, 4.133, 16.602], [0.156, 3.654, 16.393], [9.605, 7.612, 14.559], [5.817, 8.325, 14.448], [6.736, 2.482, 14.126], [1.827, 2.611, 14.547], [7.944, 10.034, 14.675], [8.363, 1.151, 18.575]]}, "run_times": ["melt and quench of 2 cells with the learned potential PET-MAD, 64 runs (152 atoms): 1,861 to 4,522 s each on 4 vCPUs (AMD EPYC, Intel Xeon).", "r²SCAN relaxation, 128 runs (152 atoms): 225 to 1,373 s each on 16 vCPUs (AMD EPYC, Intel Xeon).", "HSE06 single point, 4 runs (152 atoms): 377 to 443 s each on 16 vCPUs (AMD EPYC)."]}